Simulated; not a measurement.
{"formula": "W3O6(P2O7)", "space_group": "P2_1/m", "property": "phonon spectrum", "method": {"name": "harmonic phonons by finite displacements in r²SCAN+U", "program": "Our DFT code for the forces and phonopy 4.13 for the interpolation, with our own scripts for the force constants and sums", "known_error": "In our tests of r²SCAN, 11 of 136 crystals with a measured structure had an imaginary mode, and in 7 crystals whose lowest mode was at 20i to 73i cm⁻¹, VASP's lay within 9 cm⁻¹ of it."}, "notes": ["The force constants are from frozen waves at 8 distinct wavevectors, on a superlattice that is at least 10 Å across. The softest waves were calculated again with more k-points.", "Its magnetic state has less symmetry than its space group, as has any distortion that comes with it, which can split modes, and where it makes two kinds of one named point, the softer is listed.", "The electrons are smeared by 0.15 eV, which weakens any anomaly that comes from the Fermi surface.", "The zone's boundary is listed only where a wave doubles the cell.", "The forces are those of its calculated ferrimagnetic order at 0 K.", "r²SCAN can invent an imaginary mode in a magnetic metal: in our test it gave a stable ferromagnet (hcp Co) a large one, in two programs.", "The k-points can move a metal's low modes far: in our tests a denser mesh raised one by half in one metal, and made a large imaginary one real in another.", "The spectrum is that of this magnetic state, and weak moments that the real metal lacks could hide an instability.", "The dispersion's lines are in the reciprocal axes of the conventional cell, and run from Γ up to the wave that doubles the primitive cell. A point with * is interpolated, which is least sure for the lowest branches, and can make a real mode imaginary. Only the lowest and the highest modes are listed, and … stands for the rest.", "A negative frequency is an imaginary one.", "Wavevectors q are in the reciprocal axes of the conventional cell.", "The values leave out spin–orbit coupling.", "The remaining notes are on the crystal's structure and ground state.", "The magnetic orders were compared without spin–orbit coupling, which is strong on W, and can change which is lowest.", "r²SCAN+U can choose the wrong magnetic order, or give one to a crystal that really has none.", "With a U, an order of the d orbitals can distort a crystal far more than it really does."], "caution": "Some of these results are doubtful; see the notes after them.", "values": {"has_imaginary_modes": true, "most_imaginary_frequency_cm-1": -55, "most_imaginary_at": "q = (1/2, 0, 0)", "highest_frequency_cm-1": 1191, "optical_frequencies_at_gamma_cm-1": [10, 24, 46, 47, 52, 55, 55, 56, 65, 68, 72, 76, 80, 83, 85, 95, 97, 103, 106, 108, 110, 113, 117, 122, 129, 130, 130, 130, 136, 147, 147, 149, 151, 160, 161, 172, 173, 174, 180, 185, 185, 192, 192, 199, 201, 201, 203, 203, 205, 207, 211, 213, 213, 220, 227, 230, 232, 232, 238, 241, 242, 243, 248, 250, 252, 254, 258, 260, 260, 262, 265, 267, 268, 275, 278, 284, 286, 292, 293, 295, 295, 297, 298, 304, 305, 305, 310, 315, 316, 320, 325, 329, 337, 338, 339, 341, 343, 354, 354, 357, 360, 362, 364, 364, 368, 369, 371, 372, 380, 384, 389, 390, 391, 393, 401, 401, 403, 410, 410, 414, 416, 418, 420, 423, 432, 433, 434, 434, 435, 436, 438, 448, 448, 449, 451, 455, 456, 494, 498, 500, 501, 531, 537, 543, 543, 544, 550, 551, 554, 559, 563, 581, 584, 584, 587, 621, 624, 625, 629, 657, 681, 691, 696, 712, 719, 728, 730, 732, 736, 737, 743, 743, 745, 746, 754, 767, 784, 800, 809, 817, 825, 851, 866, 908, 918, 971, 994, 995, 1009, 1054, 1056, 1059, 1065, 1078, 1080, 1087, 1090, 1092, 1094, 1095, 1098, 1114, 1116, 1123, 1130, 1141, 1143, 1151, 1161, 1171, 1176, 1184, 1190], "frequencies_at_zone_boundary_cm-1": {"q = (1/2, 0, 0)": [-55, -50, 23, 36, 43, 46, 46, 47, 64, 65, 71, 73, 79, 80, 80, 81, 97, 99, 100, 100, 101, 104, 109, 110, 111, 112, 120, 123, 127, 128, 132, 133, 136, 140, 141, 143, 151, 159, 162, 163, 166, 169, 183, 191, 196, 197, 200, 202, 207, 210, 211, 214, 219, 221, 222, 227, 228, 229, 232, 234, 235, 238, 239, 240, 242, 245, 245, 250, 253, 256, 257, 261, 262, 264, 265, 274, 275, 280, 281, 284, 286, 290, 292, 295, 296, 301, 303, 304, 306, 309, 311, 317, 319, 321, 324, 329, 332, 336, 345, 348, 349, 354, 356, 361, 362, 363, 364, 367, 368, 373, 376, 381, 389, 393, 396, 398, 398, 403, 404, 406, 412, 413, 414, 416, 418, 420, 425, 426, 428, 428, 430, 432, 436, 439, 440, 447, 448, 449, 454, 456, 493, 501, 502, 507, 528, 540, 542, 543, 544, 549, 553, 553, 559, 563, 581, 584, 584, 587, 622, 623, 626, 628, 662, 680, 691, 695, 714, 724, 729, 731, 735, 736, 737, 742, 743, 746, 747, 758, 780, 784, 799, 802, 815, 827, 854, 857, 903, 906, 974, 996, 1020, 1022, 1054, 1056, 1060, 1065, 1078, 1080, 1091, 1091, 1092, 1093, 1096, 1098, 1111, 1118, 1121, 1130, 1141, 1146, 1152, 1155, 1175, 1177, 1184, 1191], "q = (1/2, 0, 1/2)": [-55, -50, 25, 34, 47, 49, 49, 50, 61, 63, 73, 76, 78, 80, 89, 92, 92, 95, 97, 98, 102, 108, 112, 113, 114, 117, 117, 121, 121, 123, 124, 127, 128, 134, 142, 151, 153, 156, 159, 162, 175, 178, 182, 183, 191, 203, 203, 208, 209, 213, 216, 216, 216, 221, 224, 225, 229, 230, 230, 235, 235, 237, 238, 239, 241, 244, 247, 249, 250, 255, 258, 261, 263, 265, 267, 268, 278, 282, 283, 284, 284, 289, 292, 295, 296, 302, 303, 306, 309, 311, 312, 315, 316, 319, 326, 328, 337, 338, 341, 348, 348, 351, 351, 362, 363, 364, 365, 366, 370, 372, 375, 382, 388, 395, 398, 398, 398, 402, 404, 405, 414, 414, 415, 417, 417, 418, 421, 427, 427, 428, 430, 434, 436, 437, 440, 446, 449, 452, 455, 455, 492, 501, 506, 507, 529, 540, 542, 543, 544, 549, 552, 556, 558, 560, 581, 584, 584, 587, 622, 623, 626, 629, 657, 680, 690, 698, 714, 724, 729, 730, 733, 735, 736, 743, 743, 746, 746, 756, 765, 790, 802, 815, 818, 823, 855, 858, 895, 912, 973, 994, 1020, 1028, 1054, 1056, 1060, 1065, 1078, 1080, 1082, 1091, 1092, 1094, 1098, 1106, 1112, 1119, 1122, 1124, 1141, 1145, 1154, 1157, 1174, 1177, 1184, 1190], "q = (0, 0, 1/2)": [8, 14, 31, 33, 34, 37, 49, 50, 52, 55, 61, 66, 66, 69, 72, 74, 86, 88, 91, 97, 102, 104, 106, 108, 115, 118, 120, 129, 130, 131, 134, 135, 139, 147, 154, 157, 159, 166, 167, 169, 169, 174, 183, 191, 192, 197, 198, 201, 202, 203, 206, 208, 208, 211, 218, 220, 220, 226, 230, 231, 232, 235, 240, 242, 244, 248, 250, 251, 252, 257, 258, 259, 261, 263, 264, 274, 275, 281, 285, 288, 289, 293, 295, 297, 300, 300, 302, 303, 306, 310, 313, 314, 323, 324, 329, 332, 339, 343, 345, 346, 350, 353, 353, 359, 362, 364, 367, 368, 370, 372, 374, 382, 383, 386, 390, 394, 395, 399, 399, 402, 408, 411, 414, 415, 417, 424, 425, 432, 432, 433, 434, 435, 437, 441, 443, 447, 450, 454, 454, 455, 493, 498, 500, 504, 537, 537, 543, 543, 544, 550, 550, 554, 559, 561, 581, 584, 585, 587, 621, 624, 627, 628, 657, 681, 691, 696, 714, 722, 727, 732, 733, 739, 739, 742, 744, 745, 746, 760, 775, 786, 798, 802, 819, 827, 859, 866, 902, 922, 971, 993, 996, 1014, 1054, 1056, 1059, 1065, 1078, 1080, 1085, 1090, 1092, 1096, 1098, 1107, 1113, 1119, 1120, 1124, 1141, 1142, 1157, 1161, 1171, 1175, 1184, 1189], "q = (0, 1/2, 0)": [57, 58, 67, 68, 74, 74, 76, 76, 78, 78, 92, 92, 100, 101, 115, 115, 120, 120, 134, 135, 140, 140, 141, 142, 148, 148, 156, 156, 160, 160, 164, 164, 166, 167, 169, 169, 172, 172, 180, 181, 185, 186, 190, 190, 198, 198, 201, 202, 204, 204, 211, 211, 212, 214, 221, 223, 223, 226, 238, 239, 239, 240, 246, 248, 256, 256, 257, 259, 260, 262, 265, 266, 271, 272, 276, 277, 282, 283, 287, 288, 298, 298, 301, 301, 302, 304, 305, 306, 315, 317, 319, 321, 324, 324, 334, 336, 337, 338, 340, 341, 345, 345, 351, 351, 352, 356, 362, 363, 377, 379, 381, 383, 389, 390, 393, 393, 401, 401, 402, 404, 405, 405, 408, 408, 418, 420, 422, 422, 425, 425, 427, 427, 434, 435, 437, 437, 442, 443, 449, 449, 498, 498, 503, 506, 532, 542, 545, 547, 548, 549, 557, 557, 561, 568, 571, 580, 595, 597, 599, 599, 619, 620, 623, 623, 663, 686, 693, 697, 699, 713, 732, 736, 736, 738, 740, 740, 742, 746, 756, 757, 762, 773, 786, 786, 800, 803, 892, 895, 962, 964, 981, 982, 1065, 1067, 1076, 1079, 1084, 1087, 1088, 1094, 1104, 1105, 1115, 1115, 1128, 1129, 1130, 1130, 1140, 1140, 1164, 1165, 1168, 1169, 1175, 1179], "q = (0, 1/2, 1/2)": [60, 61, 72, 73, 75, 76, 79, 79, 90, 90, 94, 94, 96, 96, 100, 100, 118, 118, 132, 133, 133, 134, 137, 137, 148, 148, 149, 150, 160, 160, 164, 165, 167, 168, 175, 175, 180, 181, 185, 186, 187, 188, 192, 192, 199, 199, 201, 202, 205, 206, 209, 210, 216, 217, 223, 223, 224, 228, 229, 230, 237, 238, 242, 243, 254, 254, 259, 260, 262, 263, 266, 267, 274, 275, 278, 280, 280, 282, 287, 287, 294, 295, 297, 298, 302, 303, 310, 311, 315, 317, 318, 320, 324, 325, 335, 335, 336, 337, 342, 343, 348, 350, 351, 352, 354, 355, 358, 358, 377, 379, 382, 383, 388, 389, 395, 396, 398, 399, 401, 402, 403, 403, 411, 412, 417, 419, 423, 423, 425, 425, 429, 430, 431, 432, 437, 438, 443, 444, 449, 449, 498, 498, 503, 505, 532, 542, 545, 548, 549, 549, 556, 556, 561, 568, 571, 580, 595, 597, 599, 599, 620, 620, 623, 623, 664, 686, 693, 697, 698, 712, 732, 736, 736, 738, 740, 740, 743, 748, 756, 758, 764, 774, 786, 786, 800, 803, 892, 895, 963, 964, 981, 982, 1065, 1067, 1076, 1079, 1085, 1087, 1089, 1093, 1104, 1106, 1115, 1115, 1128, 1129, 1130, 1130, 1140, 1140, 1164, 1165, 1168, 1169, 1175, 1178], "q = (1/2, 1/2, 0)": [69, 70, 74, 74, 77, 78, 79, 79, 91, 91, 93, 94, 102, 102, 103, 103, 114, 115, 120, 120, 128, 128, 135, 136, 142, 143, 147, 147, 158, 158, 158, 159, 170, 171, 174, 174, 186, 187, 189, 192, 193, 193, 195, 195, 195, 196, 200, 201, 209, 210, 214, 215, 219, 219, 222, 222, 229, 231, 233, 234, 238, 238, 239, 240, 246, 247, 255, 256, 257, 258, 263, 264, 274, 276, 277, 278, 283, 283, 288, 288, 293, 294, 298, 299, 302, 303, 314, 314, 319, 319, 322, 322, 324, 325, 331, 333, 338, 339, 341, 341, 345, 346, 350, 351, 355, 358, 365, 365, 379, 380, 383, 384, 388, 388, 390, 390, 397, 398, 403, 403, 405, 406, 410, 410, 418, 419, 422, 423, 425, 426, 432, 432, 436, 437, 438, 438, 439, 440, 448, 448, 490, 496, 498, 498, 540, 544, 547, 547, 548, 553, 557, 557, 558, 571, 572, 574, 596, 598, 598, 599, 620, 621, 623, 623, 664, 686, 689, 696, 703, 715, 734, 735, 736, 736, 738, 741, 744, 745, 758, 760, 765, 773, 786, 786, 799, 803, 892, 895, 962, 963, 981, 982, 1065, 1067, 1076, 1079, 1084, 1087, 1088, 1095, 1104, 1106, 1114, 1115, 1123, 1125, 1132, 1132, 1141, 1141, 1165, 1166, 1168, 1169, 1175, 1179], "q = (1/2, 1/2, 1/2)": [73, 74, 76, 77, 81, 81, 82, 83, 95, 96, 96, 96, 101, 102, 104, 104, 109, 109, 115, 115, 123, 124, 130, 131, 136, 137, 138, 140, 158, 158, 161, 162, 178, 178, 182, 182, 186, 186, 187, 190, 193, 196, 197, 198, 201, 201, 203, 203, 210, 211, 213, 213, 216, 217, 222, 224, 229, 229, 232, 234, 235, 236, 240, 240, 245, 245, 246, 246, 262, 262, 266, 266, 276, 277, 278, 279, 283, 286, 286, 287, 289, 291, 294, 296, 303, 304, 314, 315, 317, 317, 322, 323, 329, 329, 331, 332, 338, 339, 340, 341, 345, 348, 350, 351, 359, 360, 362, 362, 375, 376, 384, 384, 390, 390, 392, 392, 397, 398, 401, 402, 404, 404, 409, 410, 419, 421, 423, 424, 425, 426, 431, 431, 436, 437, 437, 437, 440, 440, 448, 448, 490, 496, 498, 498, 540, 544, 547, 548, 549, 552, 555, 556, 559, 570, 572, 575, 596, 598, 598, 600, 620, 621, 623, 623, 664, 686, 690, 697, 702, 714, 734, 735, 736, 736, 739, 739, 743, 745, 758, 760, 765, 774, 786, 786, 800, 804, 892, 895, 962, 963, 981, 982, 1065, 1067, 1076, 1079, 1085, 1087, 1089, 1094, 1104, 1106, 1114, 1115, 1123, 1125, 1132, 1132, 1141, 1141, 1165, 1166, 1169, 1170, 1175, 1178]}, "dispersion_cm-1": {"(ζ, 0, 0)": {"ζ = 0": [0, 0, 0, 10, 24, 46, 47, 52, 55, 55, 56, 65, 68, 72, 76, 80, 83, "…", 1161, 1171, 1176, 1184, 1190], "ζ = 1/4*": [-42, -36, 23, 27, 37, 40, 47, 53, 55, 64, 66, 66, 68, 69, 80, "…", 1158, 1173, 1176, 1184, 1191], "ζ = 1/2": [-55, -50, 23, 36, 43, 46, 46, 47, 64, 65, 71, 73, 79, 80, 80, "…", 1155, 1175, 1177, 1184, 1191]}, "(0, ζ, 0)": {"ζ = 0": [0, 0, 0, 10, 24, 46, 47, 52, 55, 55, 56, 65, 68, 72, 76, 80, 83, "…", 1161, 1171, 1176, 1184, 1190], "ζ = 1/24*": [-6, 7, 14, 23, 32, 48, 49, 53, 56, 57, 60, 67, 70, 73, 76, "…", 1161, 1171, 1176, 1184, 1190], "ζ = 1/4*": [43, 57, 64, 70, 70, 73, 75, 78, 83, 84, 86, 94, 94, 97, 100, "…", 1161, 1169, 1175, 1180, 1182], "ζ = 1/2": [57, 58, 67, 68, 74, 74, 76, 76, 78, 78, 92, 92, 100, 101, 115, 115, "…", 1165, 1168, 1169, 1175, 1179]}, "(0, 0, ζ)": {"ζ = 0": [0, 0, 0, 10, 24, 46, 47, 52, 55, 55, 56, 65, 68, 72, 76, 80, 83, "…", 1161, 1171, 1176, 1184, 1190], "ζ = 1/4*": [7, 12, 17, 18, 27, 42, 47, 50, 53, 59, 62, 65, 67, 71, 76, "…", 1161, 1171, 1175, 1184, 1190], "ζ = 1/2": [8, 14, 31, 33, 34, 37, 49, 50, 52, 55, 61, 66, 66, 69, 72, 74, "…", 1161, 1171, 1175, 1185, 1189]}}, "density_of_states": {"bin_width_cm-1": 100, "percent_of_modes": [7, 14, 17, 16, 11, 8, 4, 7, 2, 2, 5, 7], "percent_imaginary": 0.1}, "mean_frequency_cm-1": null, "zero_point_energy_meV_per_atom": null, "vibrational_entropy_J_per_K_mol_atoms": null, "isochoric_heat_capacity_J_per_K_mol_atoms": null}, "structure": {"cell": {"a": 12.047, "b": 5.342, "c": 15.583, "beta": 90.1}, "sites": [["W", "2e", 0.0843, 0.25, 0.3661], ["W", "2e", 0.131, 0.25, 0.6041], ["W", "2e", 0.2013, 0.25, 0.8389], ["W", "2e", 0.585, 0.25, 0.1405], ["W", "2e", 0.6279, 0.25, 0.9009], ["W", "2e", 0.7023, 0.25, 0.6617], ["P", "2e", 0.2024, 0.25, 0.0635], ["P", "2e", 0.4815, 0.25, 0.3521], ["P", "2e", 0.7014, 0.25, 0.4378], ["P", "2e", 0.9836, 0.25, 0.1532], ["O", "2e", 0.0423, 0.25, 0.2391], ["O", "2e", 0.0727, 0.25, 0.0783], ["O", "2e", 0.1264, 0.25, 0.4821], ["O", "2e", 0.1574, 0.25, 0.7264], ["O", "2e", 0.2164, 0.25, 0.9675], ["O", "2e", 0.5431, 0.25, 0.2688], ["O", "2e", 0.5706, 0.25, 0.4283], ["O", "2e", 0.6265, 0.25, 0.0164], ["O", "2e", 0.6613, 0.25, 0.7709], ["O", "2e", 0.7235, 0.25, 0.5328], ["O", "4f", 0.0255, 0.0008, 0.6132], ["O", "4f", 0.082, 0.5132, 0.8622], ["O", "4f", 0.1938, 0.5017, 0.3345], ["O", "4f", 0.2475, 0.0126, 0.1038], ["O", "4f", 0.2548, 0.5129, 0.6038], ["O", "4f", 0.3032, 0.0039, 0.8336], ["O", "4f", 0.4145, 0.0134, 0.3673], ["O", "4f", 0.4733, 0.5037, 0.1159]], "relaxed_in": "r²SCAN+U (U = 3 eV on W)", "starting_structure": "a measured one from the Crystallography Open Database"}, "ground_state": {"method": "r²SCAN+U", "program": "our DFT code", "energy_above_hull_meV_per_atom": 11, "magnetic_order": "ferrimagnetic", "kind_of_order_is_decided_in_this_method": false}, "notes_on_the_results": {"notes": ["There are imaginary modes at 2 of the 8 wavevectors that were calculated. The lowest calculated mode is 55i cm⁻¹ at q = (1/2, 0, 0). It has 97% of its kinetic energy on O. O moves furthest. So the crystal, as calculated, would distort at 0 K, unless zero-point motion prevents it. Heat can make such a structure stable, which harmonic phonons can't show.", "The sums over the modes don't count as values, since they need every mode to be real. With every imaginary mode, which is 0.1% of all, taken as a real one of the same size, the sums over the zone give a mean frequency of 458 cm⁻¹, a zero-point energy of 85.2 meV per atom, and at 298 K an entropy of 17.1 and a heat capacity of 17.0 J/(K·mol of atoms). The lowest gap in the spectrum runs from 456 to 490 cm⁻¹.", "It's calculated as a metal, without LO–TO splitting, so if the real crystal has a gap, the top of each band of modes may be too low.", "Its d or f orbitals are ordered, and how its modes split depends on which of their states the search found.", "The remaining notes are on the crystal's structure and ground state.", "The crystal's relaxation began in space group Pnma with 72 atoms in the primitive cell, and didn't keep that symmetry.", "The magnetic order is undecided, since the lowest states are too close to rank with confidence.", "Against the structure on which the magnetic orders were first compared, the lowest one's relaxation shifts atoms by up to 0.14 Å.", "The ground state's Fermi level lies about 1.5 eV above a gap of about 1.0 eV, with 8 electrons between them for every 72 atoms.", "The crystal comes out as a metal with its U, which suits insulators: a U favours moments, and an order of charges or orbitals that would open a gap can be missed."]}, "run_times": {"this_property": ["Our DFT code, r²SCAN+U single point, 1138 runs (spin-polarised): from 2.2 min (72 atoms, 48 k-points) to 46 min (144 atoms, 48 k-points) on 16 vCPUs, summing to 144 h.", "Our DFT code, r²SCAN+U single point, 320 runs (144 atoms, 48 k-points, spin-polarised): 5.4 to 28 min each on 32 vCPUs, summing to 75 h.", "phonopy, phonon spectrum and thermal properties from given force constants (72 atoms): 6 s on 4 vCPUs (AMD EPYC).", "phonopy, phonon density of states from given force constants (72 atoms): 2 s on 4 vCPUs (AMD EPYC).", "phonopy, phonon dispersion from given force constants (72 atoms): 2 s on 4 vCPUs (AMD EPYC).", "Together these used 4704 vCPU-hours."]}}